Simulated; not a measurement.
{"formula": "TiRhSi", "space_group": "Pnma", "property": "surface energy and work function", "of": {"face": "(1 0 0)", "termination": "Ti, with Rh at 0.80 Å beneath it as cut"}, "method": {"name": "r²SCAN on a slab", "program": "dft", "known_error": "In our r²SCAN tests, work functions were 0.2 eV too low on average and up to 0.7 (37 faces of 16 crystals), and five elements' mean surface energies within 21% of measurement; compounds' are untested."}, "notes": ["The surface stress is rough: in our test on one face of a metal, it went from 0.8 to 1.9 N/m with the mesh and the thickness.", "The cut breaks 21.8 Ti–Rh (2.85 to 2.94 Å), 14.6 Ti–Si (2.68 Å), 14.6 Ti–Ti (3.27 to 3.28 Å), 7.3 Rh–Rh (2.84 Å) and 7.3 Rh–Si (2.43 Å) bonds per nm², for the two new faces together.", "The slab is bare and stoichiometric. A learned potential (PET-OMat) chose its cut and starting positions, from which r²SCAN relaxed it. A reconstruction may have been missed, and no other thickness was tried."], "caution": "The crystal's structure or ground state is in some doubt; see the notes after the results.", "structure": {"cell": {"a": 6.258, "b": 3.804, "c": 7.222}, "sites": [["Ti", "4c", 0.0238, 0.25, 0.1838], ["Rh", "4c", 0.1515, 0.25, 0.5648], ["Si", "4c", 0.269, 0.25, 0.8797]], "relaxed_in": "r²SCAN", "starting_structure": "a calculated one from the Materials Project", "slab": {"atoms": 24, "thickness_A": 12.5, "surface_cell": {"a": 3.8, "b": 7.22, "gamma": 90.0}}}, "values": {"surface_energy_J_per_m2": 2.52, "work_function_eV": 3.35, "tensile_surface_stress_averaged_over_directions_N_per_m": -0.4, "outer_atoms_move_out_from_slab_middle_A": {"Ti": -0.42}}, "ground_state": {"method": "r²SCAN", "program": "dft", "energy_above_hull_meV_per_atom": 0, "magnetic_order": "none"}, "notes_on_the_results": {"notes": ["The remaining notes are on the crystal's structure and ground state.", "Learned potentials relaxed some other structures of this formula and put them higher, and DFT didn't calculate them, so one may still be lower."]}, "run_times": {"this_property": ["The learned potential PET-OMat, first guess at the structure, which DFT may not use (12 atoms): 8 s on 4 vCPUs (AMD EPYC).", "The learned potential PET-OMat, screening and relaxations of candidate slabs, 4 runs (at most 112 atoms): from 37 s (1 face) to 3.8 min (13 faces) on 16 vCPUs, summing to 5.8 min.", "r²SCAN relaxation in a fixed cell, 4 runs (cell with vacuum): from 36 s (24 atoms, 50 k-points, 7 steps) to 51 s (36 atoms, 40 k-points, 6 steps) on 16 vCPUs (AMD EPYC), summing to 2.9 min.", "r²SCAN single point, 7 runs: from 13 s (12 atoms, 1,320 k-points) to 61 s (24 atoms, 135 k-points, cell with vacuum) on 16 vCPUs, summing to 3.6 min.", "Together these used 3.3 vCPU-hours.", "These runs were for 4 cuts of its faces together."]}}